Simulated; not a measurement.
{"formula": "YPt2Ga2", "space_group": "P4/nmm", "property": "orbital make-up of the electronic states", "method": {"name": "r²SCAN, with Löwdin's projections of the states", "program": "our DFT code", "known_error": "In our tests on 61 crystals, our DFT code and VASP agreed within 0.05 eV on a centre and 1 point on a share nine times in ten, but another choice of orbitals often changes a share by 10 to 60% of itself, and typically moves a centre by 0.1 eV, or by 0.3 for an early metal's d and 0.7 for a metal's p."}, "notes": ["Our DFT code projects the states on free atoms' orbitals, made orthogonal by Löwdin's method, and our own script averages over energy, so counts and shares are approximate.", "A shell's centre is the mean energy of the middle 80% of its filled states, over all its element's atoms, and its marks are the means around their 10% and 90% points. Its count includes its share of the bonds, so a formally empty shell has one too.", "Energies are from the Fermi level, and states are counted down to −12 eV, or −17 for Y 4d, Ga 4s and Ga 4p. A shell may have gaps between its marks, so its centre is a mean and needn't be a level. Weight in a distant band can pull a mark far out, and the centre too.", "Densities of states are of both spins, and are converged to about 5%, except beside narrow peaks and in dips. Those at the Fermi level are averaged over about 0.1 eV, so beside a steep edge they take in its tail.", "The rest of the states lies in shells that aren't named, such as most elements' outer s, or in no orbital, as between the atoms. Most metals' empty p shells aren't projected on, so their neighbours' counts and shares take in part of that weight.", "The d shell of Y is wide enough to take in part of the neighbours' states, so its weight in the filled states and at the Fermi level can be too high.", "These states are calculated without spin–orbit coupling, which would split Pt 5d."], "values": {"filled_shells": {"Y 4d": {"electrons_per_atom": 1.9, "centre_eV": -2.79, "lower_mark_eV": -7.1, "upper_mark_eV": -0.2}, "Pt 5d": {"electrons_per_atom": 8.9, "centre_eV": -3.81, "lower_mark_eV": -5.6, "upper_mark_eV": -2.2}, "Ga 4s": {"electrons_per_atom": 1.1, "centre_eV": -7.16, "lower_mark_eV": -9.6, "upper_mark_eV": -1.8}, "Ga 4p": {"electrons_per_atom": 2.3, "centre_eV": -3.61, "lower_mark_eV": -7.2, "upper_mark_eV": -0.5}}, "states_at_the_fermi_level_per_eV_per_atom": 0.48, "mean_states_per_eV_per_atom_in_ranges_from_the_fermi_level": {"−1.5 to 0 eV": 0.43, "−0.3 to 0 eV": 0.53, "0 to 0.3 eV": 0.38, "0 to 1.5 eV": 0.43}, "shares_at_the_fermi_level_percent": {"Ga 4p": 40, "Y 4d": 31, "Pt 5d": 20, "Ga 4s": 3, "the rest": 7}, "states_at_the_fermi_level_per_eV_per_atom_of_its_element": {"Y 4d": 0.75, "Pt 5d": 0.24, "Ga 4s": 0.032, "Ga 4p": 0.48}}, "structure": {"origin_choice": 2, "cell": {"a": 4.121, "c": 10.747}, "sites": [["Y", "2c", 0.25, 0.25, 0.2548], ["Pt", "2a", 0.75, 0.25, 0], ["Pt", "2c", 0.25, 0.25, 0.6389], ["Ga", "2b", 0.75, 0.25, 0.5], ["Ga", "2c", 0.25, 0.25, 0.8655]], "relaxed_in": "r²SCAN", "starting_structure": "a calculated one from the Alexandria database"}, "ground_state": {"method": "r²SCAN", "program": "our DFT code", "energy_above_hull_meV_per_atom": 5, "magnetic_order": "none"}, "notes_on_the_results": {"notes": ["Within 1.5 eV of the Fermi level the density of states, per eV and atom and averaged over about 0.1 eV, is highest (0.54) at −0.10 eV. Within 1.5 eV of the Fermi level it is lowest (0.28) at +1.45 eV."]}, "run_times": {"this_property": ["Our DFT code, r²SCAN single point with density of states (10 atoms, 324 k-points, 1,536-point k-mesh for the density of states): 17 s on 16 vCPUs (AMD EPYC)."]}}